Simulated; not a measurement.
{"formula": "RbHg2I", "space_group": "Cmcm", "property": "orbital make-up of the electronic states", "method": {"name": "r²SCAN+rVV10, with Löwdin's projections of the states", "program": "our DFT code", "known_error": "In our tests on 61 crystals, our DFT code and VASP agreed within 0.05 eV on a centre and 1 point on a share nine times in ten, but another choice of orbitals often changes a share by 10 to 60% of itself, and typically moves a centre by 0.1 eV, or by 0.3 for an early metal's d and 0.7 for a metal's p."}, "notes": ["Our DFT code projects the states on free atoms' orbitals, made orthogonal by Löwdin's method, and our own script averages over energy, so counts and shares are approximate.", "A shell's centre is the mean energy of the middle 80% of its filled states, over all its element's atoms, and its marks are the means around their 10% and 90% points. Its count includes its share of the bonds, so a formally empty shell has one too.", "Energies are from the valence-band top, and states are counted down to −17 eV. A shell may have gaps between its marks, so its centre is a mean and needn't be a level. Weight in a distant band can pull a mark far out, and the centre too.", "The shares of the highest filled and the lowest empty state are means over any states that are degenerate with them. Those within 0.3 eV can differ, since a flatter band nearby can outweigh that state.", "These states are calculated without spin–orbit coupling, which would split Hg 5d, I 5p and Rb 4p.", "The remaining notes are on the crystal's structure and ground state.", "The gap in r²SCAN+rVV10 is typically 20 to 30% too narrow, by our tests.", "With spin–orbit coupling a gap in r²SCAN+rVV10 is usually too narrow, so it needn't be nearer the real one than the gap without."], "caution": "Some of these results are doubtful; see the notes after them.", "structure": {"cell": {"a": 5.048, "b": 23.417, "c": 5.051}, "sites": [["Rb", "4c", 0, 0.1706, 0.25], ["Hg", "4c", 0, 0.5447, 0.25], ["Hg", "4c", 0, 0.9544, 0.25], ["I", "4c", 0, 0.3258, 0.25]], "relaxed_in": "r²SCAN+rVV10", "starting_structure": "a calculated one from the Alexandria database"}, "values": {"filled_shells": {"Rb 4p": {"electrons_per_atom": 6.0, "centre_eV": -10.44, "lower_mark_eV": -10.6, "upper_mark_eV": -10.3}, "Hg 5d": {"electrons_per_atom": 10.0, "centre_eV": -5.68, "lower_mark_eV": -6.2, "upper_mark_eV": -5.2}, "I 5p": {"electrons_per_atom": 5.7, "centre_eV": -1.46, "lower_mark_eV": -2.2, "upper_mark_eV": -0.8}}, "shares_within_0.3_eV_of_the_valence_band_top_percent": {"I 5p": 14, "Hg 5d": 2, "the rest": 84}, "shares_within_0.3_eV_of_the_conduction_band_bottom_percent": {"I 5p": 4, "the rest": 96}, "shares_of_the_highest_filled_state_percent": {"Hg 5d": 3, "the rest": 97}, "shares_of_the_lowest_empty_state_percent": {"I 5p": 4, "the rest": 95}}, "ground_state": {"method": "r²SCAN+rVV10", "program": "our DFT code", "energy_above_hull_meV_per_atom": 90, "magnetic_order": "none"}, "notes_on_the_results": {"notes": ["The highest energy at which Rb 4p holds most of the states is −10.17 eV, and the next band begins 3.80 eV above that.", "The rest of the states lies in shells that aren't named, such as most elements' outer s, or in no orbital, as between the atoms. At the valence-band top and conduction-band bottom it is so large that the named shells are a poor description. Most metals' empty p shells aren't projected on, so their neighbours' counts and shares take in part of that weight.", "The remaining notes are on the crystal's structure and ground state.", "The crystal's relaxation began in space group P2_1/m with 8 atoms in the primitive cell, and ended within 0.03 Å of the higher symmetry of space group Cmcm.", "The crystal's strongest bonds, judged by their lengths, formed layers before its relaxation, and now form a three-dimensional network."]}, "run_times": {"this_property": ["Our DFT code, r²SCAN+rVV10 single point with density of states (8 atoms, 75 k-points, 605-point k-mesh for the density of states): 44 s on 16 vCPUs (Intel Xeon)."]}}